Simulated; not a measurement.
{"property": "adsorption energy", "adsorbate": "EtI", "adsorbate_name": "iodoethane", "adsorbate_formula": "C2H5I", "surface": "bare α-MoO₃(010)", "series": ["Adsorption of ethyl compounds, EtX, on bare α-MoO₃(010), changing the head group X", "Adsorption of EtI on bare oxides, changing the oxide"], "definition": "The energy of the slab with one adsorbate, less those of the relaxed clean slab and the free adsorbate, so that a negative one means binding. It has no zero-point, thermal or spin–orbit term.", "method": "Plane-wave PAW DFT, with a dipole correction and Gaussian smearing of 0.01 eV, extrapolated to none. r²SCAN+rVV10 relaxed the slabs at a cutoff of 570 eV with a shifted 2×2 mesh. rev-vdW-DF2, RPBE-D3, HSE06-D3 and ωB97M-V are self-consistent single points on those structures, at 510 eV (570 for ωB97M-V). D3 is the dftd3 library's, with zero damping for RPBE and Becke–Johnson damping for HSE06. The free adsorbate is in a box, at Γ. The DFT code's cutoffs are the middle of a smooth edge, and its single points have its search for lower electronic states. The slab's runs have no spin, and that with the adsorbate was tested for a magnetic state.", "slab": "The slab was cut from the bulk crystal, with one double layer of octahedra, of which the lower Mo and two in three of their O are held. Its cell has 54 O and 18 Mo, and one adsorbate on one side, which is 0.77 per nm².", "search": "The learned potential PET-MAD with D3 proposed poses from 80 starts and 48 further moves. DFT took a few steps in 10 trials, and went on to relax 4. The search was for the whole molecule, and didn't look for its reactions, whose products may lie much lower. Starts were put in contact, so a barrier may lie between the gas and a structure here.", "known_errors": "Against 25 measured energies of small molecules on bare MgO, TiO₂ and ZnO, r²SCAN+rVV10 passed our check. It missed them by 0.12 eV on average (20% of their mean), always binding too strongly, and changes between like cases by 0.08 eV (23%). The other methods' errors in the energies were 9% in rev-vdW-DF2, 17% in RPBE-D3, 24% in HSE06-D3 and 19% in ωB97M-V. None of those adsorbates had I, so this case counts as unchecked. In 76 adsorptions of molecules on silicon and, less often, its oxide and nitride, mostly weak ones, the mean differences from our values corrected to CCSD(T) were 8% (0.05 eV) for r²SCAN+rVV10, 10% for rev-vdW-DF2, 12% for ωB97M-V, 15% for RPBE-D3 and 17% for HSE06-D3. In 70 random cases, two searches that were at least as thorough as this one differed by over 0.05 eV in five (by up to 1.2 eV, or about 50%), and in a sixth only one of them found a minimum with the molecule whole. So a lower structure is missed in a few per cent or more. In 25 cases, 1.3 to 2 times the area moved the energy by 0.02 eV on average (1%), and 0.19 at most. In 27 cases on nine crystalline faces, a slab half as thick again moved it by 0.01 eV on average (1%) and 0.08 at most, but on rutile TiO₂(110) the thickness moved it by up to 0.3 eV (12%).", "notes": ["The face's indices are those of the setting Pbnm. The slab is one sheet, which is too thin for a step that removes Mo."], "adsorption_energy_eV": {"r²SCAN+rVV10": -0.37, "rev-vdW-DF2": -0.3, "RPBE-D3": -0.32, "HSE06-D3": -0.41, "ωB97M-V": -0.35}, "agreement": "The 5 functionals agree on the sign. They span 0.11 eV, or 30% of r²SCAN+rVV10's value.", "in_r²SCAN+rVV10": {"geometry": {"about": "A bond here is a distance within 0.4 Å of the sum of two covalent radii, or 0.3 Å with H.", "binding": "No atom of it is within bonding distance of the surface, and it has no ordinary hydrogen bond.", "pair_that_comes_nearest_to_a_bond_ang": {"adsorbate I to surface O": 3.4}, "height_of_its_lowest_I_over_the_outermost_O_ang": 2.09, "its_most_changed_bonds_free_and_adsorbed_ang": {"I–C": [[2.167, 2.174]], "C–H": [[1.089, 1.094], [1.094, 1.09], [1.086, 1.087], [1.089, 1.089]], "C–C": [[1.508, 1.508]]}, "largest_move_in_the_slab_but_for_H_ang": {"O": 0.12}, "shortest_distance_to_its_periodic_images_ang": 7.02}, "parts_of_the_energy_eV": {"straining_the_slab": 0.02, "straining_the_adsorbate": 0.0, "joining_the_two_in_those_shapes": -0.39}, "rVV10's_term_within_the_whole_eV": -0.26, "bader_charges_e": {"net_on_the_adsorbate's_atoms": 0.1}, "dipole_of_the_free_adsorbate_debye": 2.11, "shift_of_the_vacuum_level_on_adsorption_eV": -0.35, "structure": {"about": "In Å, from the slab's nearest atom, with z along the outward normal.", "cell_ang": [[11.036, 0.0, 0.0], [0.0, 11.71, 0.0], [0.0, 0.0, 27.0]], "adsorbate": ["C -1.35 -2.13 2.09", "C -0.21 -1.41 2.78", "I 1.74 -2.07 2.08", "H -1.34 -1.95 1.02", "H -2.30 -1.75 2.49", "H -1.31 -3.20 2.26", "H -0.18 -1.60 3.85", "H -0.21 -0.34 2.59"], "nearest_atoms_of_the_slab": ["O 0.00 0.00 0.00", "O 0.01 -4.11 -0.03", "O -3.61 -0.11 -0.01", "O 0.05 -2.10 -1.81", "O -3.60 -3.99 -0.01", "O 3.77 -4.01 0.00", "O 3.81 -0.07 0.00", "Mo 0.06 -3.85 -1.67", "Mo 0.06 0.08 -1.67", "O -1.78 -0.23 -2.21", "O -3.61 -2.10 -1.90"]}}, "orbital_levels_from_the_vacuum_eV": {"about": "A thin slab's edges differ from a thick crystal's, and may be those of either face. An empty level within 1.2 eV of the vacuum is left out.", "r²SCAN+rVV10": {"clean_slab_over_the_whole_zone": {"highest_filled": -8.9, "lowest_empty": -6.58}, "free_adsorbate": {"highest_filled": -6.31, "lowest_empty": -1.49}, "clean_slab_on_the_mesh": {"highest_filled": -9.01, "lowest_empty": -6.4}, "with_the_adsorbate_on_the_mesh": {"highest_filled": -6.47, "lowest_empty": -6.05, "shares_of_those_on_the_adsorbate": [0.93, 0.0]}}, "HSE06": {"clean_slab_over_the_whole_zone": {"highest_filled": -9.62, "lowest_empty": -6.35}, "free_adsorbate": {"highest_filled": -6.82, "lowest_empty": -1.26}, "clean_slab_on_the_mesh": {"highest_filled": -9.74, "lowest_empty": -6.15}, "with_the_adsorbate_on_the_mesh": {"highest_filled": -6.9, "lowest_empty": -5.87, "shares_of_those_on_the_adsorbate": [0.94, 0.0]}}}, "runs_below": "They are those on the slab with its adsorbate, and any that ran out of memory. The references' had like inputs, and are left out with their warnings. The first steps were stopped after six on purpose, which the DFT code can call a failure.", "run_times": ["search for poses with the learned potential PET-MAD-S 1.6.0 and D3 (80 atoms): 695 s on 16 vCPUs (Intel Xeon).", "r²SCAN+rVV10 first steps from several poses in the DFT code, 3 runs (80 atoms): 1,031 to 1,303 s each on 8 vCPUs (Intel Xeon).", "r²SCAN+rVV10 relaxation, 4 runs (80 atoms): 54 to 436 s each on 8 vCPUs (AMD EPYC, Intel Xeon).", "r²SCAN+rVV10 single point, 2 runs (80 atoms): 594 to 1,594 s each on 8 vCPUs (AMD EPYC, Intel Xeon).", "rev-vdW-DF2 and RPBE single points (80 atoms): 77 s on 8 vCPUs (AMD EPYC).", "HSE06 single point (80 atoms): 3,445 s on 8 vCPUs (Intel Xeon).", "run in the DFT code that needed more memory: 1,364 s on 8 vCPUs (AMD EPYC).", "ωB97M-V single point (80 atoms): 1,705 s on 16 vCPUs (AMD EPYC)."]}